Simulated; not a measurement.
{"material": "amorphous Si₀.₉B₀.₁O₁.₉₅ on SiGe", "family": "amorphous insulators on silicon, germanium and other cubic channels", "design": {"channel": "SiGe", "host": "Si", "guest": "B", "share": 0.1, "nitrogen": 0}, "what": "one periodic stack of amorphous Si₀.₉B₀.₁O₁.₉₅ and SiGe(001), with two interfaces", "formula": "B4Ge44O102Si84", "method": "A stack is periodic, with two abrupt interfaces on SiGe(001), and has no native oxide, interlayer, hydrogen or fixed charge. The insulator has just enough extra anions to take the electrons of the faces' cut bonds. The channel is an unstrained, ordered cell of eight atoms, and not a random alloy. The insulator was melted and quenched between the faces by the learned potential PET-MAD, with every mass set to 25 u, under restraints that keep the channel whole, its back bonds free of anions, the anions apart and the film unpolarised. Then r²SCAN relaxed it for up to about eight steps at one k-point, with the channel's inner planes held, and lined up the two sides by the potentials at their atoms. The insulator's edges are medians over 6 cells of the glass alone, which PET-MAD quenched and r²SCAN relaxed. They are from PBE0 with 1/ε∞ of exact exchange, in one snapshot of PET-MAD's zero-point and 300 K vibrations. The channel's edges are HSE06's at r²SCAN's lattice, with the valence edge raised as spin–orbit coupling raises r²SCAN's. The code is our DFT code, but for the channel's lattice and spin–orbit shift and the glass's ε∞, which are VASP's.", "check_against_measurements": {"summary": "This method failed its check, against internal photoemission from one group on 12 channels and photoemission from seven groups on silicon. Between channels, a change in the insulator's conduction edge over the channel's valence edge was 0.68 eV off (root mean square), where 0.5 was allowed and predicting no change gives 0.70. A change of insulator was 0.69 eV off for electrons, against 0.64, and 0.87 for holes, against 0.92. Without silica, both were about twice as far off as predicting no change. Against internal photoemission, the conduction edges of insulators other than silica lay 0.5 eV too low on silicon, on average, and 0.5 eV too high on germanium. Barriers for holes were 0.7 eV too high on average, and Al₂O₃'s and HfO₂'s on silicon 0.9 to 2.3 eV too high. Nine of the alloy channels weren't compared, SiGe among them. The channel's gap, which the barrier for electrons subtracts, is unchecked, as are the density, the permittivity and the bonds.", "properties": {}}, "caveats": ["The potential feels no long-range field, and it sets where the ions near the interface end up, and so the interface's dipole. Melting eight pairs again in r²SCAN moved their mean barriers by up to 0.7 eV, and the standard errors leave that out.", "A stack has a gap if r²SCAN gives it over 0.3 eV at its one k-point. The others are averaged in, and the mean is unsound if they are the majority.", "By our own rule, a cell is partly crystallised if its cations' strongest Bragg peak is over half a perfect crystal's. Glassy ones have 0.15 to 0.4 of it, and some lie between.", "The hybrid's gaps of these glasses can miss those of real films by about 2 eV either way. Silica's is 9.9 eV against a measured 8.9 (Afanas'ev and Stesmans, 2000)."], "this_stack": {"electron_barrier_ev": 3.057, "hole_barrier_ev": 6.083, "r2scan_gap_at_one_k_point_ev": 0.297}, "mean_of_all_stacks": {"electron_barrier_ev": 3.906, "hole_barrier_ev": 5.233, "percent_with_a_gap": 70.0}, "partly_crystallised": false, "strongest_bragg_peak_of_the_cations": 0.223, "mean_atom_of_the_channel_faces": {"bonds_to_insulator_anions": 2.125, "bonds_to_insulator_cations": 0.0, "bonds_along_the_face": 0.0, "share_with_under_four_bonds": 0.0}, "largest_force_left_ev_angstrom": 0.084, "quench_ps": 13.8, "structure_from_learned_potential": {"lattice_angstrom": [[11.106, 0.0, 0.0], [0.0, 11.106, 0.0], [0.0, 0.0, 31.87]], "sites_fractional": [["Si", 0.9661, 0.9772, 0.4333], ["Ge", 0.2776, 0.2741, 0.4413], ["Si", 0.9773, 0.4834, 0.4309], ["Ge", 0.2505, 0.7361, 0.4257], ["Si", 0.5125, 0.9847, 0.4596], ["Ge", 0.7653, 0.2711, 0.4317], ["Si", 0.4879, 0.4807, 0.4339], ["Ge", 0.7648, 0.7604, 0.4313], ["Si", 0.1268, 0.3741, 0.3944], ["Ge", 0.391, 0.1114, 0.4001], ["Si", 0.1142, 0.8753, 0.3916], ["Ge", 0.3885, 0.6161, 0.387], ["Si", 0.6171, 0.3725, 0.3898], ["Ge", 0.8749, 0.1219, 0.3898], ["Si", 0.6086, 0.8807, 0.3966], ["Ge", 0.8813, 0.6264, 0.3878], ["Si", 0.0059, 0.2493, 0.3495], ["Ge", 0.2488, 0.0051, 0.3518], ["Si", 0.0034, 0.7513, 0.3465], ["Ge", 0.2457, 0.4972, 0.348], ["Si", 0.4967, 0.2421, 0.3496], ["Ge", 0.7389, 0.9974, 0.3496], ["Si", 0.5065, 0.753, 0.3484], ["Ge", 0.7448, 0.5005, 0.348], ["Si", 0.1223, 0.125, 0.3049], ["Ge", 0.3778, 0.375, 0.3049], ["Si", 0.1223, 0.625, 0.3049], ["Ge", 0.3778, 0.875, 0.3049], ["Si", 0.6223, 0.125, 0.3049], ["Ge", 0.8778, 0.375, 0.3049], ["Si", 0.6223, 0.625, 0.3049], ["Ge", 0.8778, 0.875, 0.3049], ["Si", 0.0027, 0.0, 0.2614], ["Ge", 0.2472, 0.25, 0.2614], ["Si", 0.0027, 0.5, 0.2614], ["Ge", 0.2472, 0.75, 0.2614], ["Si", 0.5027, 0.0, 0.2614], ["Ge", 0.7472, 0.25, 0.2614], ["Si", 0.5027, 0.5, 0.2614], ["Ge", 0.7472, 0.75, 0.2614], ["Si", 0.1223, 0.375, 0.2178], ["Ge", 0.3778, 0.125, 0.2178], ["Si", 0.1223, 0.875, 0.2178], ["Ge", 0.3778, 0.625, 0.2178], ["Si", 0.6223, 0.375, 0.2178], ["Ge", 0.8778, 0.125, 0.2178], ["Si", 0.6223, 0.875, 0.2178], ["Ge", 0.8778, 0.625, 0.2178], ["Si", 0.0027, 0.25, 0.1742], ["Ge", 0.2472, 0.0, 0.1742], ["Si", 0.0027, 0.75, 0.1742], ["Ge", 0.2472, 0.5, 0.1742], ["Si", 0.5027, 0.25, 0.1742], ["Ge", 0.7472, 0.0, 0.1742], ["Si", 0.5027, 0.75, 0.1742], ["Ge", 0.7472, 0.5, 0.1742], ["Si", 0.1223, 0.125, 0.1307], ["Ge", 0.3778, 0.375, 0.1307], ["Si", 0.1223, 0.625, 0.1307], ["Ge", 0.3778, 0.875, 0.1307], ["Si", 0.6223, 0.125, 0.1307], ["Ge", 0.8778, 0.375, 0.1307], ["Si", 0.6223, 0.625, 0.1307], ["Ge", 0.8778, 0.875, 0.1307], ["Si", 0.0114, 0.9977, 0.0871], ["Ge", 0.2432, 0.253, 0.0874], ["Si", 0.0006, 0.5081, 0.0864], ["Ge", 0.2547, 0.7392, 0.0879], ["Si", 0.5016, 0.0035, 0.0855], ["Ge", 0.7519, 0.2452, 0.0856], ["Si", 0.509, 0.4953, 0.0879], ["Ge", 0.7452, 0.7546, 0.0865], ["Si", 0.1308, 0.3912, 0.0445], ["Ge", 0.3747, 0.1327, 0.0443], ["Si", 0.1344, 0.8672, 0.0461], ["Ge", 0.4074, 0.6367, 0.0447], ["Si", 0.6253, 0.3704, 0.0426], ["Ge", 0.8973, 0.1299, 0.0437], ["Si", 0.6228, 0.8805, 0.0409], ["Ge", 0.8835, 0.6411, 0.0422], ["Si", 0.0009, 0.2775, 0.002], ["Ge", 0.2653, 0.9862, 0.0013], ["Si", 0.9921, 0.7887, 0.9982], ["Ge", 0.2905, 0.4951, 0.0033], ["Si", 0.4762, 0.2718, 0.0], ["Ge", 0.7805, 0.9928, 0.0009], ["Si", 0.5718, 0.7516, 0.9833], ["Ge", 0.7305, 0.5269, 0.0038], ["O", 0.0929, 0.2829, 0.7033], ["Si", 0.7753, 0.5367, 0.7103], ["Si", 0.1245, 0.6151, 0.9351], ["O", 0.6081, 0.1136, 0.8861], ["Si", 0.1238, 0.583, 0.5021], ["Si", 0.7608, 0.3486, 0.8776], ["Si", 0.3808, 0.3235, 0.6156], ["O", 0.0242, 0.6675, 0.6254], ["O", 0.7, 0.8569, 0.7548], ["O", 0.2612, 0.3112, 0.6447], ["O", 0.8913, 0.3594, 0.9831], ["O", 0.5671, 0.1652, 0.8072], ["Si", 0.6114, 0.2092, 0.5964], ["O", 0.6857, 0.9746, 0.6808], ["O", 0.9555, 0.8881, 0.5348], ["O", 0.7461, 0.2614, 0.4874], ["Si", 0.2182, 0.3378, 0.538], ["O", 0.3358, 0.7634, 0.7361], ["Si", 0.2064, 0.7676, 0.8676], ["O", 0.1532, 0.8388, 0.671], ["O", 0.7366, 0.0743, 0.9547], ["Si", 0.8422, 0.9097, 0.8427], ["Si", 0.2159, 0.7672, 0.7669], ["Si", 0.5435, 0.5355, 0.653], ["O", 0.4901, 0.544, 0.8311], ["O", 0.8922, 0.387, 0.8949], ["Si", 0.9304, 0.0279, 0.522], ["Si", 0.4107, 0.8823, 0.9193], ["Si", 0.8223, 0.2654, 0.7305], ["O", 0.0376, 0.087, 0.8984], ["O", 0.1136, 0.2806, 0.5674], ["O", 0.2144, 0.6379, 0.4681], ["O", 0.2166, 0.4802, 0.7028], ["O", 0.7669, 0.2395, 0.844], ["O", 0.235, 0.7681, 0.8168], ["O", 0.0067, 0.5341, 0.4777], ["Si", 0.3879, 0.0594, 0.7395], ["O", 0.569, 0.7006, 0.5342], ["O", 0.7498, 0.6791, 0.4794], ["O", 0.6815, 0.3393, 0.5975], ["O", 0.4364, 0.621, 0.6718], ["O", 0.0269, 0.5106, 0.9422], ["Si", 0.4576, 0.5041, 0.7839], ["Si", 0.0687, 0.2835, 0.7543], ["O", 0.6843, 0.109, 0.6225], ["O", 0.398, 0.8255, 0.5345], ["O", 0.3928, 0.0264, 0.4893], ["O", 0.6186, 0.6605, 0.8903], ["O", 0.8663, 0.8092, 0.8053], ["Si", 0.2234, 0.1093, 0.809], ["O", 0.4543, 0.7638, 0.9559], ["O", 0.2894, 0.1696, 0.8484], ["O", 0.0675, 0.7322, 0.9593], ["Si", 0.0957, 0.7865, 0.6306], ["Si", 0.159, 0.3778, 0.6723], ["B", 0.3115, 0.1074, 0.8859], ["O", 0.3833, 0.3742, 0.9838], ["O", 0.2279, 0.2615, 0.4949], ["O", 0.5092, 0.9828, 0.7367], ["O", 0.1739, 0.2074, 0.7755], ["O", 0.5648, 0.8712, 0.4895], ["O", 0.6956, 0.2998, 0.9203], ["O", 0.8722, 0.8728, 0.4469], ["Si", 0.7176, 0.4785, 0.5866], ["Si", 0.6163, 0.9046, 0.7176], ["Si", 0.5571, 0.2427, 0.7645], ["O", 0.2596, 0.1631, 0.9205], ["Si", 0.8988, 0.4464, 0.9412], ["O", 0.44, 0.1968, 0.7375], ["O", 0.1422, 0.6454, 0.7557], ["O", 0.8741, 0.3856, 0.4358], ["O", 0.6031, 0.1697, 0.5476], ["B", 0.7422, 0.0323, 0.6489], ["O", 0.3413, 0.8403, 0.4538], ["O", 0.2877, 0.0242, 0.703], ["O", 0.8649, 0.012, 0.6428], ["O", 0.7792, 0.8381, 0.8811], ["O", 0.5299, 0.1921, 0.9618], ["O", 0.0715, 0.2438, 0.9594], ["O", 0.8615, 0.4995, 0.5976], ["Si", 0.1269, 0.1273, 0.9362], ["O", 0.8714, 0.5738, 0.6744], ["O", 0.1329, 0.0244, 0.972], ["O", 0.5521, 0.7883, 0.698], ["O", 0.1405, 0.8828, 0.749], ["O", 0.0845, 0.6892, 0.5345], ["O", 0.4744, 0.2109, 0.6145], ["O", 0.0581, 0.4432, 0.6426], ["Si", 0.6225, 0.5844, 0.848], ["O", 0.9332, 0.2341, 0.7626], ["Si", 0.1907, 0.5092, 0.7525], ["O", 0.3655, 0.0013, 0.8864], ["O", 0.9958, 0.051, 0.4768], ["O", 0.5481, 0.8863, 0.8986], ["Si", 0.6585, 0.7952, 0.9048], ["O", 0.9898, 0.1109, 0.5573], ["O", 0.5571, 0.5444, 0.4725], ["O", 0.7915, 0.643, 0.7439], ["O", 0.1836, 0.4774, 0.5291], ["O", 0.7031, 0.5093, 0.5374], ["O", 0.8206, 0.41, 0.7286], ["O", 0.6099, 0.0913, 0.4675], ["B", 0.0445, 0.1911, 0.5831], ["O", 0.5331, 0.3839, 0.7724], ["Si", 0.032, 0.9838, 0.8622], ["O", 0.1263, 0.8586, 0.5899], ["O", 0.1054, 0.0335, 0.8216], ["Si", 0.9558, 0.1128, 0.6625], ["O", 0.4629, 0.4269, 0.6357], ["O", 0.3136, 0.488, 0.7785], ["O", 0.6985, 0.4623, 0.8551], ["O", 0.1452, 0.6433, 0.8856], ["Si", 0.1598, 0.9542, 0.7057], ["O", 0.3255, 0.7844, 0.8943], ["O", 0.7876, 0.0461, 0.521], ["O", 0.0845, 0.4222, 0.7691], ["Si", 0.3224, 0.9019, 0.4997], ["O", 0.6421, 0.5139, 0.6905], ["O", 0.1828, 0.9053, 0.5132], ["O", 0.6872, 0.2215, 0.7411], ["O", 0.5011, 0.6093, 0.752], ["O", 0.3385, 0.3441, 0.5673], ["O", 0.6318, 0.5695, 0.6136], ["O", 0.863, 0.2029, 0.6864], ["Si", 0.7595, 0.7433, 0.7791], ["Si", 0.6442, 0.1659, 0.9317], ["Si", 0.951, 0.5375, 0.6351], ["Si", 0.6481, 0.6087, 0.5057], ["O", 0.6776, 0.6724, 0.8124], ["O", 0.3857, 0.3914, 0.4517], ["O", 0.897, 0.8906, 0.9835], ["O", 0.5932, 0.6141, 0.9997], ["O", 0.0296, 0.1816, 0.6258], ["O", 0.6899, 0.7867, 0.9548], ["O", 0.1075, 0.8691, 0.8785], ["O", 0.3212, 0.0299, 0.7831], ["O", 0.7821, 0.5299, 0.9504], ["O", 0.3715, 0.9593, 0.9625], ["O", 0.0492, 0.0396, 0.6927], ["B", 0.5127, 0.8006, 0.52], ["Si", 0.452, 0.6964, 0.7155], ["Si", 0.0863, 0.8315, 0.5407], ["O", 0.2462, 0.567, 0.9565], ["Si", 0.6857, 0.1428, 0.5074], ["Si", 0.671, 0.1277, 0.8406], ["O", 0.7443, 0.0094, 0.8262]]}, "structure_after_r2scan": {"lattice_angstrom": [[11.106, 0.0, 0.0], [0.0, 11.106, 0.0], [0.0, 0.0, 31.87]], "sites_fractional": [["Si", 0.9672, 0.973, 0.4329], ["Ge", 0.2771, 0.276, 0.4414], ["Si", 0.9778, 0.4824, 0.4297], ["Ge", 0.2522, 0.7337, 0.4264], ["Si", 0.5112, 0.984, 0.4542], ["Ge", 0.7689, 0.2718, 0.4319], ["Si", 0.4878, 0.4794, 0.4332], ["Ge", 0.7676, 0.7577, 0.4304], ["Si", 0.1276, 0.3726, 0.3946], ["Ge", 0.389, 0.1137, 0.4008], ["Si", 0.1153, 0.8708, 0.3922], ["Ge", 0.3891, 0.6165, 0.387], ["Si", 0.6187, 0.3697, 0.3905], ["Ge", 0.8764, 0.1217, 0.3903], ["Si", 0.6114, 0.8746, 0.3963], ["Ge", 0.8816, 0.6244, 0.3868], ["Si", 0.0058, 0.2493, 0.3491], ["Ge", 0.2494, 0.0036, 0.3519], ["Si", 0.0031, 0.7508, 0.346], ["Ge", 0.2453, 0.4967, 0.3479], ["Si", 0.4963, 0.2422, 0.3495], ["Ge", 0.7395, 0.9962, 0.3495], ["Si", 0.5065, 0.7524, 0.3476], ["Ge", 0.7437, 0.4981, 0.3476], ["Si", 0.1223, 0.125, 0.3049], ["Ge", 0.3778, 0.375, 0.3049], ["Si", 0.1223, 0.625, 0.3049], ["Ge", 0.3778, 0.875, 0.3049], ["Si", 0.6223, 0.125, 0.3049], ["Ge", 0.8778, 0.375, 0.3049], ["Si", 0.6223, 0.625, 0.3049], ["Ge", 0.8778, 0.875, 0.3049], ["Si", 0.0027, 0.0, 0.2614], ["Ge", 0.2472, 0.25, 0.2614], ["Si", 0.0027, 0.5, 0.2614], ["Ge", 0.2472, 0.75, 0.2614], ["Si", 0.5027, 0.0, 0.2614], ["Ge", 0.7472, 0.25, 0.2614], ["Si", 0.5027, 0.5, 0.2614], ["Ge", 0.7472, 0.75, 0.2614], ["Si", 0.1223, 0.375, 0.2178], ["Ge", 0.3778, 0.125, 0.2178], ["Si", 0.1223, 0.875, 0.2178], ["Ge", 0.3778, 0.625, 0.2178], ["Si", 0.6223, 0.375, 0.2178], ["Ge", 0.8778, 0.125, 0.2178], ["Si", 0.6223, 0.875, 0.2178], ["Ge", 0.8778, 0.625, 0.2178], ["Si", 0.0027, 0.25, 0.1742], ["Ge", 0.2472, 0.0, 0.1742], ["Si", 0.0027, 0.75, 0.1742], ["Ge", 0.2472, 0.5, 0.1742], ["Si", 0.5027, 0.25, 0.1742], ["Ge", 0.7472, 0.0, 0.1742], ["Si", 0.5027, 0.75, 0.1742], ["Ge", 0.7472, 0.5, 0.1742], ["Si", 0.1223, 0.125, 0.1307], ["Ge", 0.3778, 0.375, 0.1307], ["Si", 0.1223, 0.625, 0.1307], ["Ge", 0.3778, 0.875, 0.1307], ["Si", 0.6223, 0.125, 0.1307], ["Ge", 0.8778, 0.375, 0.1307], ["Si", 0.6223, 0.625, 0.1307], ["Ge", 0.8778, 0.875, 0.1307], ["Si", 0.0094, 0.9985, 0.0875], ["Ge", 0.2421, 0.2528, 0.0879], ["Si", 0.9976, 0.5094, 0.0858], ["Ge", 0.2579, 0.7417, 0.0863], ["Si", 0.4995, 0.0058, 0.0863], ["Ge", 0.7531, 0.2434, 0.0856], ["Si", 0.5128, 0.4865, 0.0897], ["Ge", 0.7442, 0.7573, 0.0865], ["Si", 0.123, 0.3849, 0.0444], ["Ge", 0.3682, 0.1278, 0.0443], ["Si", 0.1259, 0.864, 0.0462], ["Ge", 0.3985, 0.6048, 0.0439], ["Si", 0.6178, 0.3602, 0.0423], ["Ge", 0.8969, 0.1292, 0.0422], ["Si", 0.6234, 0.8886, 0.0416], ["Ge", 0.8754, 0.6394, 0.0406], ["Si", 0.9912, 0.2803, 1.0], ["Ge", 0.2469, 0.9888, 0.0031], ["Si", 0.9859, 0.7858, 0.9981], ["Ge", 0.2767, 0.4764, 1.0], ["Si", 0.4685, 0.2621, 0.9994], ["Ge", 0.7793, 0.9933, 0.0003], ["Si", 0.5564, 0.7616, 0.987], ["Ge", 0.7088, 0.5278, 0.0077], ["O", 0.0866, 0.2709, 0.7018], ["Si", 0.7727, 0.5302, 0.7097], ["Si", 0.1093, 0.6129, 0.935], ["O", 0.6021, 0.1051, 0.8854], ["Si", 0.1275, 0.5844, 0.5011], ["Si", 0.743, 0.3498, 0.8777], ["Si", 0.3783, 0.3156, 0.6154], ["O", 0.0224, 0.6544, 0.6233], ["O", 0.7013, 0.8518, 0.752], ["O", 0.259, 0.3012, 0.6449], ["O", 0.8779, 0.3647, 0.9849], ["O", 0.5613, 0.1526, 0.8059], ["Si", 0.6055, 0.1985, 0.5926], ["O", 0.6641, 0.9689, 0.6785], ["O", 0.9655, 0.8993, 0.5405], ["O", 0.7487, 0.2534, 0.4875], ["Si", 0.2151, 0.3391, 0.5388], ["O", 0.3262, 0.7503, 0.7349], ["Si", 0.1996, 0.7586, 0.8672], ["O", 0.1419, 0.8249, 0.6717], ["O", 0.734, 0.0733, 0.9536], ["Si", 0.8314, 0.9016, 0.8442], ["Si", 0.2081, 0.7552, 0.7665], ["Si", 0.5392, 0.5266, 0.6519], ["O", 0.4741, 0.5373, 0.829], ["O", 0.8709, 0.3918, 0.8969], ["Si", 0.928, 0.0296, 0.521], ["Si", 0.3916, 0.8821, 0.9206], ["Si", 0.8131, 0.2554, 0.7281], ["O", 0.0231, 0.0748, 0.9002], ["O", 0.119, 0.2731, 0.5699], ["O", 0.2297, 0.6333, 0.47], ["O", 0.2065, 0.4708, 0.7021], ["O", 0.7534, 0.2412, 0.8439], ["O", 0.23, 0.7575, 0.8166], ["O", 0.0129, 0.5415, 0.4746], ["Si", 0.3782, 0.0446, 0.7397], ["O", 0.5747, 0.7029, 0.5326], ["O", 0.7547, 0.6738, 0.4781], ["O", 0.6737, 0.3298, 0.5939], ["O", 0.4295, 0.6131, 0.6687], ["O", 0.9951, 0.528, 0.9432], ["Si", 0.4434, 0.4888, 0.7825], ["Si", 0.058, 0.2719, 0.7523], ["O", 0.6794, 0.1022, 0.6203], ["O", 0.4033, 0.8273, 0.533], ["O", 0.3991, 0.0296, 0.4883], ["O", 0.5955, 0.6622, 0.8877], ["O", 0.854, 0.799, 0.8074], ["Si", 0.2105, 0.1007, 0.8082], ["O", 0.4339, 0.7708, 0.9621], ["O", 0.275, 0.1643, 0.8472], ["O", 0.0709, 0.736, 0.9601], ["Si", 0.0986, 0.7701, 0.6296], ["Si", 0.1534, 0.3664, 0.6711], ["B", 0.296, 0.1025, 0.8848], ["O", 0.3766, 0.3623, 0.9806], ["O", 0.2275, 0.2647, 0.4956], ["O", 0.4981, 0.9648, 0.7385], ["O", 0.1627, 0.1962, 0.7739], ["O", 0.5654, 0.8699, 0.486], ["O", 0.6756, 0.2969, 0.9194], ["O", 0.8733, 0.87, 0.4477], ["Si", 0.7111, 0.4692, 0.5843], ["Si", 0.6071, 0.8942, 0.7168], ["Si", 0.5488, 0.2297, 0.7632], ["O", 0.2431, 0.1583, 0.9191], ["Si", 0.8733, 0.4524, 0.9431], ["O", 0.4327, 0.1809, 0.7364], ["O", 0.1334, 0.6335, 0.7565], ["O", 0.8733, 0.389, 0.4398], ["O", 0.6008, 0.1553, 0.5444], ["B", 0.7296, 0.0233, 0.6476], ["O", 0.3383, 0.8457, 0.4529], ["O", 0.2784, 0.0095, 0.7032], ["O", 0.852, 0.9979, 0.6442], ["O", 0.7614, 0.8363, 0.8828], ["O", 0.5219, 0.1775, 0.9622], ["O", 0.0527, 0.2536, 0.9545], ["O", 0.8529, 0.4886, 0.5985], ["Si", 0.1105, 0.1301, 0.9364], ["O", 0.8731, 0.5667, 0.6751], ["O", 0.1139, 0.0452, 0.9775], ["O", 0.5468, 0.7733, 0.6993], ["O", 0.1316, 0.8712, 0.7494], ["O", 0.0848, 0.6956, 0.531], ["O", 0.4681, 0.2007, 0.6106], ["O", 0.0514, 0.4295, 0.6413], ["Si", 0.6041, 0.5836, 0.846], ["O", 0.9226, 0.2216, 0.7604], ["Si", 0.1789, 0.4967, 0.7517], ["O", 0.3512, 0.9963, 0.8848], ["O", 0.9987, 0.0457, 0.4766], ["O", 0.5334, 0.8862, 0.9042], ["Si", 0.641, 0.7904, 0.9062], ["O", 0.9682, 0.133, 0.5531], ["O", 0.5567, 0.5452, 0.4716], ["O", 0.7877, 0.6327, 0.745], ["O", 0.1728, 0.4775, 0.5312], ["O", 0.7026, 0.5066, 0.5358], ["O", 0.8116, 0.4, 0.7269], ["O", 0.6127, 0.0882, 0.4628], ["B", 0.0372, 0.19, 0.5818], ["O", 0.5217, 0.3694, 0.7726], ["Si", 0.0218, 0.9746, 0.8629], ["O", 0.1395, 0.8436, 0.5906], ["O", 0.091, 0.0282, 0.822], ["Si", 0.9465, 0.0996, 0.661], ["O", 0.4643, 0.4086, 0.64], ["O", 0.2998, 0.4695, 0.7783], ["O", 0.6824, 0.4636, 0.8547], ["O", 0.134, 0.6371, 0.8854], ["Si", 0.1492, 0.941, 0.7054], ["O", 0.3173, 0.7766, 0.895], ["O", 0.7845, 0.0325, 0.5172], ["O", 0.0708, 0.4106, 0.7674], ["Si", 0.3279, 0.9072, 0.499], ["O", 0.6401, 0.5142, 0.6891], ["O", 0.19, 0.9132, 0.5149], ["O", 0.6778, 0.2116, 0.739], ["O", 0.4853, 0.5893, 0.749], ["O", 0.3357, 0.3513, 0.5684], ["O", 0.622, 0.5578, 0.6112], ["O", 0.8558, 0.1942, 0.6842], ["Si", 0.7507, 0.7366, 0.7783], ["Si", 0.6354, 0.1594, 0.9311], ["Si", 0.9467, 0.5272, 0.6343], ["Si", 0.6499, 0.6079, 0.504], ["O", 0.6582, 0.6709, 0.8098], ["O", 0.3861, 0.3917, 0.4523], ["O", 0.8891, 0.8847, 0.9819], ["O", 0.5621, 0.6245, 0.0085], ["O", 0.0227, 0.1637, 0.624], ["O", 0.6729, 0.7703, 0.9558], ["O", 0.1018, 0.8616, 0.8775], ["O", 0.3097, 0.0198, 0.7835], ["O", 0.7499, 0.5264, 0.9529], ["O", 0.3373, 0.9618, 0.9599], ["O", 0.0394, 0.0274, 0.6922], ["B", 0.5169, 0.8017, 0.5174], ["Si", 0.4418, 0.6827, 0.7137], ["Si", 0.0942, 0.8354, 0.5409], ["O", 0.2273, 0.5494, 0.9543], ["Si", 0.6849, 0.1324, 0.5039], ["Si", 0.6647, 0.1237, 0.8403], ["O", 0.7435, 0.0083, 0.8263]]}, "definitions": "The barrier for holes is the channel's valence edge less the insulator's, and that for electrons is the insulator's conduction edge less the channel's. By our own rule, the glass's valence edge passes over one filled level for every 20 anions, which in oxides usually puts it 0.2 to 0.7 eV under the highest, and with nitrogen can put it further. Its conduction edge passes over up to as many empty levels that are spread over fewer than ten atoms.", "run_times": ["r²SCAN and HSE06 on the channel's crystal in our DFT code (8 atoms): 40 s on 16 vCPUs (AMD EPYC).", "melt, quench and vibrations of the glass with PET-MAD, 6 runs (118 atoms): 2,269 to 2,342 s each on 4 vCPUs (AMD EPYC).", "r²SCAN relaxation of the glass in our DFT code, 6 runs (118 atoms): 123 to 298 s each on 16 vCPUs (AMD EPYC).", "levels of the glass in our DFT code, once with HSE06 and twice with dielectric-dependent PBE0, 6 runs (118 atoms): 240 to 403 s each on 16 vCPUs (AMD EPYC, Intel Xeon).", "melt and quench of the insulator on the channel with PET-MAD, 10 runs (234 atoms): 546 to 1,451 s each on 16 vCPUs (AMD EPYC, Intel Xeon).", "r²SCAN relaxation of the stack in our DFT code, 10 runs (234 atoms): 187 to 462 s each on 16 vCPUs (AMD EPYC, Intel Xeon)."]}